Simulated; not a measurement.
{"formula": "ZnIn2CrCl6", "space_group": "Cm", "property": "effective masses", "method": {"name": "r²SCAN+U+rVV10 without spin–orbit coupling or phonons, as the bare bands' conductivity masses, averaged over each edge's carriers at 300 K", "program": "The DFT code and BoltzTraP2 26.3.1"}, "notes": ["A carrier's mass is the harmonic mean over directions.", "The distance to the next band is the least at one k-point, among the states within 0.1 eV of the edge.", "Spin–orbit coupling on its heavy atoms can change the masses markedly.", "The moments are held in their order, which a real crystal may have lost at 300 K. Another order, even of nearly the same energy, can halve or double a heavy mass.", "Values are capped at 50 mₑ. A heavier mass is only rough, and the interpolation's noise can make it far too light.", "These masses can depend strongly on the U, and with the same U two codes differed by a quarter in one of our tests. Real carriers in such a crystal may hop as small polarons, which are left out.", "The remaining notes are on the crystal's structure and ground state.", "In our tests on five chlorides and bromides, the gap in r²SCAN with a U was up to 1.5 eV too narrow.", "r²SCAN+U+rVV10 can choose the wrong magnetic order, or give one to a crystal that really has none."], "caution": "Some of these results are doubtful; see the notes after them.", "structure": {"cell": {"a": 11.753, "b": 6.917, "c": 8.178, "beta": 127.94}, "sites": [["Zn", "2a", 0, 0, 0], ["In", "2a", 0.2035, 0, 0.6515], ["In", "2a", 0.7519, 0, 0.1602], ["Cr", "2a", 0.4782, 0, 0.3641], ["Cl", "2a", 0.197, 0, 1.0163], ["Cl", "2a", 0.7749, 0, 0.7218], ["Cl", "4b", 0.0437, 0.2609, 0.2131], ["Cl", "4b", 0.4451, 0.248, 0.5265]], "relaxed_in": "r²SCAN+U+rVV10 (U = 1 eV on Cr)", "starting_structure": "a calculated one from the Alexandria database"}, "values": {"electron_mass_mₑ": 3.3, "electron_masses_by_direction_mₑ": {"along b": 1.1, "at 8° from c": "over 50", "at 8° from the normal to the bc plane": "over 50"}, "electron_density_of_states_mass_mₑ": 6.7, "effective_density_of_conduction_states_at_300_K_per_cm3": 4.3e+20, "distance_to_the_next_conduction_band_of_its_spin_eV": 1.33, "hole_mass_mₑ": 31, "hole_masses_by_direction_mₑ": {"along b": 19, "at 6° from a": 30, "at 6° from the normal to the ab plane": "over 50"}, "hole_density_of_states_mass_mₑ": 16, "effective_density_of_valence_states_at_300_K_per_cm3": 1.6e+21, "distance_to_the_next_valence_band_of_its_spin_eV": 0.51}, "ground_state": {"method": "r²SCAN+U+rVV10", "program": "dft", "energy_above_hull_meV_per_atom": 38, "magnetic_order": "antiferromagnetic"}, "notes_on_the_results": {"notes": ["Electrons: 1.12 mₑ along b, 110 at 8° from c and 180 at 8° from the normal to the bc plane, with a harmonic mean of 3.31. Their density-of-states mass, with all bands and valleys, is 6.68 mₑ. At the edge's own wavevector, the next band of its spin lies 1.42 eV higher. Among the states within 0.1 eV of the edge, that vertical distance falls to about 1.33 eV.", "Holes: 18.9 mₑ along b, 30.0 at 6° from a and 100 at 6° from the normal to the ab plane, with a harmonic mean of 31.2. Their density-of-states mass, with all bands and valleys, is 15.8 mₑ. At the edge's own wavevector, the next band of its spin lies 0.53 eV lower. Among the states within 0.1 eV of the edge, that vertical distance falls to about 0.51 eV.", "The gap of these bands, 1.71 eV, is well under HSE06's, 3.28, but HSE06 can overstate the gaps of such compounds, so either may be the nearer.", "The magnetic cell is twice as large as the crystal's primitive cell. That folds the bands, so the next band can be the same one, brought from another wavevector."], "on_the_method": {"known_error": "We have no test on magnets or on bands as narrow as its electrons' and holes', whose masses depend strongly on the functional and the U, and whose real carriers often hop as small polarons."}}, "run_times": {"this_property": ["r²SCAN+U+rVV10 single point with band energies, 5 runs (20 atoms, 98 k-points, spin-polarised): from 42 s (bands at 34 k-points) to 8.0 min (bands at 320 k-points) on 16 vCPUs (Intel Xeon), summing to 18 min.", "BoltzTraP2, band interpolation and Boltzmann transport (20 atoms, 4 bands, 149 irreducible k-points): 3 s on 4 vCPUs (Intel Xeon).", "Together these used 4.7 vCPU-hours."]}}